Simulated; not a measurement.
{"formula": "C14H18Ag2Br4N2", "space_group": "P2_1/c", "property": "refractive index and optical absorption", "method": {"name": "r²SCAN+rVV10 by independent particles, moved to HSE06's gap, without excitons, local fields, phonons or spin–orbit coupling", "program": "dft", "known_error": "In our tests on 54 crystals with direct gaps over 1.2 eV, it missed the refractive index measured below the gap by 3% on average, while Abbe numbers were about a quarter too high, and absorption near the edge was often only half the measured."}, "notes": ["Local fields would lower the index and the absorption most for light polarised perpendicular to its chains.", "The onsets share the error of HSE06's gap. In our tests on 80 compounds of Cu or Ag, HSE06 missed the measured gap by 0.35 eV on average, and was usually too narrow.", "Coordinates of k are in the reciprocal axes of the conventional cell.", "The remaining notes are on the crystal's structure and ground state.", "r²SCAN+rVV10 puts Cu's and Ag's filled d levels too high, so such a compound's gap is typically 0.6 to 1.1 eV too narrow, and can close."], "values": {"refractive_index_at_long_wavelengths": 1.79, "electronic_permittivity": 3.2, "refractive_index_at_589_nm": 1.83, "refractive_index_at_589_nm_by_polarisation": {"at 37° from c": 1.72, "along b": 1.87, "at 45° from a": 1.9}, "birefringence_at_long_wavelengths": 0.162, "birefringence_at_589_nm": 0.179, "abbe_number": 22, "onset_of_direct_absorption_at_1_per_μm_eV": 3.12, "onset_above_band_gap_eV": 0.09, "onset_of_direct_absorption_at_10_per_μm_eV": 4.94, "direct_absorption_at_589_nm_per_μm": 0, "efficiency_of_an_ideal_solar_cell_0.5_μm_thick_by_direct_absorption_percent": 2.6}, "structure": {"cell": {"a": 8.857, "b": 16.154, "c": 6.846, "beta": 98.35}, "sites": [["Ag", "4e", 0.2261, 0.2469, 0.0989], ["C", "4e", 0.0431, 0.5564, 0.746], ["C", "4e", 0.0747, 0.5162, 0.5562], ["C", "4e", 0.2264, 0.6654, 0.848], ["C", "4e", 0.2645, 0.5346, 0.997], ["C", "4e", 0.3552, 0.6957, 0.9627], ["C", "4e", 0.3923, 0.5626, 0.1179], ["C", "4e", 0.439, 0.644, 0.0999], ["N", "4e", 0.184, 0.5862, 0.8666], ["H", "4e", 0.0081, 0.0113, 0.665], ["H", "4e", 0.0339, 0.1092, 0.782], ["H", "4e", 0.125, 0.5616, 0.4659], ["H", "4e", 0.1556, 0.0348, 0.0897], ["H", "4e", 0.1522, 0.703, 0.7435], ["H", "4e", 0.2225, 0.0285, 0.5001], ["H", "4e", 0.389, 0.7595, 0.9473], ["H", "4e", 0.4525, 0.5205, 0.2251], ["H", "4e", 0.4603, 0.1673, 0.3071], ["Br", "4e", 0.039, 0.1677, 0.3214], ["Br", "4e", 0.3677, 0.1444, 0.8697]], "relaxed_in": "r²SCAN+rVV10", "starting_structure": "a measured one from the Crystallography Open Database"}, "ground_state": {"method": "r²SCAN+rVV10", "program": "dft", "energy_above_hull_meV_per_atom": 157, "magnetic_order": "none"}, "notes_on_the_results": {"notes": ["Every transition is moved up by 0.97 eV, which makes the least direct gap 3.10 eV, as in HSE06. The band gap in HSE06 is 3.03 eV, and without phonons nothing is absorbed between the two.", "The transition across r²SCAN+rVV10's least direct gap, at a point near k = (0.51, 0.08, −0.26), is weak: its Kane energy 2|p|²/m is 0.01 eV, as a mean over polarisations. Several states lie at each end, and the Kane energy is summed over those at one end. The first transition at that point whose mean Kane energy is 1 eV or more lies 2.36 eV higher.", "The polarisations' onsets lie close together: their spread, from where one reaches 1 per μm to where all do, is 0.01 eV.", "Up to 10 eV, the mean ε₂, smoothed by 0.1 eV, has 5 peaks, of which the lowest in energy and the most prominent are 0.26 at 3.3 eV, 2.9 at 5.7 eV, 3.1 at 6.5 eV and 3.0 at 8.7 eV.", "Sunlight (AM1.5G) offers 1.7 mA/cm² above the band gap of 3.03 eV, of which a film 500 nm thick on a mirror, with no reflection at its front, absorbs 1.1 by direct transitions. With only the radiative loss of a perfect absorber with that gap, a film's efficiency would be 2.6%.", "The remaining notes are on the crystal's structure and ground state.", "Its volume ends 5% smaller than in the measured structure from which it began. The calculation leaves out thermal and zero-point expansion."]}, "run_times": {"this_property": ["HSE06 single point with band energies (80 atoms, 6 k-points, bands at 7 k-points): 45 s on 32 vCPUs (AMD EPYC).", "r²SCAN+rVV10 single point with independent-particle optics (80 atoms, 24 k-points, 367 bands, k·p interpolation between the k-points): 69 s on 16 vCPUs (AMD EPYC).", "r²SCAN+rVV10 single point with independent-particle optics (80 atoms, 24 k-points, 1 k-point for the optics, 108 empty bands): 62 s on 16 vCPUs (AMD EPYC).", "Together these used 59 vCPU-minutes."]}}